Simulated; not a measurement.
{"formula": "YMnGe", "space_group": "Pnma", "property": "Bader charges", "method": {"name": "r²SCAN, with Bader's analysis of the density", "program": "our DFT code", "known_error": "In our tests on over 100 crystals, our DFT code's and VASP's mean charges of an element differed by 0.01 e in the median, and by about 0.3 e at most, in perchlorates, where our DFT code's match a calculation with all the electrons."}, "notes": ["A Bader charge is not an oxidation state: in a salt it's usually smaller, and in an alloy it also counts how the atoms share the space.", "Our own script averages the atoms' charges, and gives any maximum of the density on a bond between two like atoms of a non-metal or metalloid to those atoms.", "Electrons between the atoms, as in an electride, count as an atom's unless the density has a maximum there.", "The remaining notes are on the crystal's structure and ground state.", "A real form can lie above another if it is made at high pressure or temperature. DFT can also misrank two forms, as r²SCAN puts rutile above anatase, and hcp Co above bcc.", "A non-collinear magnetic order, of which none was calculated, may be lower.", "r²SCAN can give a metal moments that are too large, or that the real one lacks, and can choose the wrong order.", "r²SCAN's large moments on Mn made several metals' volumes over 5% too large in our tests."], "caution": "The crystal's structure or ground state is in some doubt; see the notes after the results.", "structure": {"cell": {"a": 7.102, "b": 4.136, "c": 8.177}, "sites": [["Y", "4c", 0.0235, 0.25, 0.1753], ["Mn", "4c", 0.1389, 0.25, 0.5582], ["Ge", "4c", 0.2742, 0.25, 0.8797]], "relaxed_in": "r²SCAN", "starting_structure": "a measured one from the Crystallography Open Database"}, "values": {"mean_charges_e": {"Y": 1.56, "Mn": 0.19, "Ge": -1.75}, "mean_basin_volumes_Å3": {"Y": 16.3, "Mn": 16.9, "Ge": 26.8}}, "ground_state": {"method": "r²SCAN", "program": "our DFT code", "energy_above_hull_meV_per_atom": 12, "magnetic_order": "antiferromagnetic"}, "notes_on_the_results": {"notes": ["The remaining notes are on the crystal's structure and ground state.", "The crystal lies 12 meV per atom above another structure of this formula, one built by analogy with a form of YMnSi, in space group P4/nmm.", "In its magnetic order, a distortion strains the crystal by up to 0.3% and shifts atoms by up to 0.01 Å, which is averaged out in the structure that is given."]}, "run_times": {"this_property": ["Our DFT code, r²SCAN single point with Bader charges (24 atoms, 180 k-points, spin-polarised): 62 s on 16 vCPUs (AMD EPYC)."]}}